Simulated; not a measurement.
{"formula": "Hf4GaGe", "space_group": "I422", "property": "phonon-limited electrical resistivity", "method": {"name": "Harmonic phonons and their coupling to the electrons by linear response in PBEsol, with spin–orbit coupling, and then the Boltzmann equation, whose result our own script scales to the converged plasma energy", "program": "dft", "known_error": "In our tests on 16 heavy metals it gave 0.6 to 1.3 times the measured resistivities, and typically 0.85 times."}, "notes": ["The mesh of phonons stands for a supercell 16 Å wide. The electrons' smearing of 0.4 eV, with which the phonons were calculated, can hide a weak charge-density wave. For the sums over the Fermi surface, the phonons and their coupling were interpolated onto a much denser mesh.", "The resistivity that is given without an axis is the inverse of the conductivity's mean over directions, the mean free path is a mean too, and the plasma energy a root mean square.", "In our tests on 19 superconductors, which were without spin–orbit coupling, λ in PBEsol missed the value inferred from experiment by a factor of 1.4 on average.", "It's in PBEsol since we don't run r²SCAN's linear response with spin–orbit coupling."], "caution": "Some of these results are doubtful; see the notes after them.", "structure": {"cell": {"a": 6.647, "c": 5.266}, "sites": [["Hf", "8j", 0.1544, 0.6544, 0.25], ["Ga", "2a", 0, 0, 0], ["Ge", "2b", 0, 0, 0.5]], "relaxed_in": "r²SCAN", "starting_structure": "a calculated one from the Open Quantum Materials Database"}, "values": {"resistivity_300K_microohm_cm": 33, "resistivity_by_axis_300K_microohm_cm": {"a": 44, "c": 22}, "resistivity_rise_300K_percent_per_K": 0.35, "resistivity_77K_microohm_cm": 5.9, "resistivity_of_8nm_wire_along_best_of_three_axes_300K_microohm_cm": 31, "current_weighted_mean_free_path_300K_nm": 5.0, "drude_lifetime_300K_fs": 12, "electronic_thermal_conductivity_by_wiedemann_franz_300K_W_per_m_K": 22, "plasma_energy_eV": 3.5, "plasma_energy_by_axis_eV": {"a": 3.1, "c": 4.2}, "root_mean_square_fermi_speed_1e6_m_per_s": 0.37, "states_of_both_spins_at_fermi_level_per_eV_per_atom": 0.67, "electron_phonon_coupling_lambda": 0.34, "transport_electron_phonon_coupling": 0.36, "phonon_energy_below_which_half_of_the_transport_coupling_lies_meV": 13, "phonon_energy_below_which_half_of_the_resistivity_at_77K_lies_meV": 12}, "ground_state": {"method": "r²SCAN", "program": "dft", "energy_above_hull_meV_per_atom": 0, "magnetic_order": "none"}, "notes_on_the_results": {"notes": ["The values aren't for the structure given, but for the one to which it relaxes again in PBEsol without spin–orbit coupling, where its volume is 2.3% smaller.", "In μΩ cm, the resistivity is 1207 times the transport coupling, λ_tr, over the square of the plasma energy in eV, times 0.97 for how fully 300 K excites the phonons, and times 0.98 for the rest: the current favours the states that scatter least, and the bands change within kT of the Fermi level. The rise with temperature and the value at 77 K are by Ziman's formula, which at 77 K lay 10 to 80% above the full Boltzmann equation in our tests.", "The wire is a square one along c, the best of three directions at right angles, whose walls scatter every electron diffusely. Wires in other directions may differ: in our two tests on cubic metals, they gave up to 7% more in NiAl, and about twice as much in ReO₃.", "The mean free path isn't scaled to the converged plasma energy, and its convergence with the mesh for the Fermi surface wasn't checked. With an eighth of the points on the mesh for the Fermi surface, the resistivity comes out 1% higher, and the wire's differs by 1%. The full mesh's density of states is within 3% of the converged one. The phonons' own mesh wasn't refined. The phonons were calculated directly at none of the wavevectors that would double the primitive cell, so an instability there could be missed."]}, "run_times": {"this_property": ["PBEsol single point, 2 runs (6 atoms): 4 s (96 k-points) and 9 s (768 k-points) on 4 vCPUs (AMD EPYC 9R45).", "PBEsol relaxation (6 atoms, 7×7×7 k-mesh, 5 steps): 14 s on 4 vCPUs (Intel Xeon 6975P-C).", "PBEsol+SOC DFPT electron–phonon coupling with its ground state, Boltzmann resistivity and Eliashberg equations (6 atoms, 6×6×6 k-mesh, 3×3×3 q-mesh, 16×16×16 fine k- and q-mesh): 33 min on 60 vCPUs (Intel Xeon).", "Together these used 33 vCPU-hours."]}}